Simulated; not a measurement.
{"formula": "GaSb", "space_group": "F-43m", "property": "the optical frequencies, with the atoms that move in each", "method": {"name": "lattice dynamics at Γ, starting from the crystal as relaxed in rVV10", "program": "VASP 6.6.1", "run_in": "rVV10", "as_run": ["VASP calculated the vibrations at Γ from displacements in rVV10, for the relaxed crystal."], "in_general": "The harmonic frequencies at the zone centre of the primitive cell are calculated in the ground state's own method and magnetic order, for a metal or an insulator. They leave out the longitudinal shift, anharmonicity and the rest of the zone, so they can't show that a crystal is stable. Against 15 or more crystals' measurements, r²SCAN's and HSE06's highest frequency was typically 2 or 3% off, more if soft. Our DFT code gives the force constants, or VASP the forces on displaced atoms, from which our own scripts take them. The scripts impose the crystal's symmetry and the acoustic sum rule, and find the modes."}, "notes": ["VASP calculated the vibrations at Γ from displacements in rVV10, for the relaxed crystal."], "values": {"lowest_optical_vibration_at_Γ_in_cm⁻¹": 205, "highest_vibration_at_Γ_without_the_longitudinal_shift_in_cm⁻¹": 205}, "structure": {"cell": {"a": 6.249}, "sites": [["Ga", "4a", 0, 0, 0], ["Sb", "4c", 0.25, 0.25, 0.25]], "relaxed_in": "rVV10", "starting_structure": "a calculated one from the Materials Project"}, "notes_on_the_results": {"notes": ["Optical vibrations at Γ in cm⁻¹: 205 (×3). Its kinetic energy is 64% Ga and 36% Sb.", "Each element's frequency in cm⁻¹, if one of its atoms moved in every primitive cell, all in step, with the other atoms held, as a root mean square over sites and directions: Ga 164 and Sb 124. The root mean square of all the frequencies at Γ, with the three acoustic ones as zero, is 145 cm⁻¹."]}, "run_times": {"this_calculation": ["VASP, rVV10 forces in one displaced cell for Γ phonons, 4 runs (2 atoms, 15×15×15 k-mesh): 2.9 to 4.1 min each on 16 vCPUs, summing to 14 min."]}}